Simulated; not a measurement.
{"formula": "Ca3DySb3", "space_group": "Cc", "property": "Mössbauer parameters", "of": {"nucleus": "121Sb"}, "method": {"name": "r²SCAN+rVV10", "program": "our DFT code", "known_error": "In our tests its isomer shifts missed 16 measured ones by 0.5 mm/s on average, and its quadrupole couplings missed 83 measured ones of various elements, three of them Sb's, by 10% in the median."}, "notes": ["The parameters are for atoms at rest. Velocities are for the γ ray of 37.13 keV. The coupling is eQVzz, for the ground level's tabulated quadrupole moment Q of −543 mb (Stone, IAEA, INDC(NDS)-0833, 2021). A site's number counts its element's sites in the structure's order.", "The isomer shift is against InSb, from the density at the nucleus by a straight line that is fitted to the measured shifts of 16 sites. In our tests that line put InSb itself at +0.47 mm/s, and not at zero. How well it ranks similar crystals hasn't been tested. Any hyperfine field from the 4f moments of Dy is left out.", "Spin–orbit coupling is left out, which can move the gradients at and beside Sb. In our tests it moved some heavy elements' by next to nothing, and Bi's in Bi₂Se₃ by over half.", "The remaining notes are on the crystal's structure and ground state.", "Dy is calculated as trivalent, with its 4f electrons held in the core, so their moment and levels are left out. Its PAW file is pslibrary's, regenerated with an added f projector that was set by agreement with VASP.", "Without spin–orbit coupling, a narrow gap in r²SCAN+rVV10 of a compound of Sb, Te, Hg or Tl can be too wide as well as too narrow.", "With spin–orbit coupling a gap in r²SCAN+rVV10 is usually too narrow, so it needn't be nearer the real one than the gap without.", "The ground state's values with spin–orbit coupling are our DFT code's without it, plus the changes that VASP finds in r²SCAN, since our DFT code can't add it with our PAW files that hold 4f electrons in the core."], "caution": "The crystal's structure or ground state is in some doubt; see the notes after the results.", "structure": {"cell": {"a": 9.366, "b": 13.152, "c": 8.132, "beta": 125.08}, "sites": [["Ca", "4a", 0, 0.0006, 0], ["Ca", "4a", 0.1003, 0.2482, 0.2124], ["Ca", "4a", 0.3142, 0.1791, 0.8474], ["Dy", "4a", 0.0683, 0.4266, 0.8527], ["Sb", "4a", 0.2414, 0.3806, 0.6034], ["Sb", "4a", 0.318, 0.0603, 0.4827], ["Sb", "4a", 0.4272, 0.3102, 0.2231]], "relaxed_in": "r²SCAN+rVV10", "starting_structure": "a guess, made by putting other elements into another crystal's structure, and relaxing or resizing it with learned potentials"}, "values": {"sites": {"Sb1": {"isomer_shift_mm_per_s": 1.49, "quadrupole_coupling_mm_per_s": -3.01, "Vzz_1e21_V_per_m2": 6.87, "asymmetry": 0.42, "Vzz_axis": "at 86° to its shortest bond (to Dy)"}, "Sb2": {"isomer_shift_mm_per_s": 1.51, "quadrupole_coupling_mm_per_s": -2.57, "Vzz_1e21_V_per_m2": 5.87, "asymmetry": 0.06, "Vzz_axis": "at 88° to its shortest bond (to Dy)"}, "Sb3": {"isomer_shift_mm_per_s": 1.47, "quadrupole_coupling_mm_per_s": -3.28, "Vzz_1e21_V_per_m2": 7.48, "asymmetry": 0.05, "Vzz_axis": "at 82° to its shortest bond (to Ca)"}}, "mean_isomer_shift_mm_per_s": 1.49}, "ground_state": {"method": "r²SCAN+rVV10", "program": "our DFT code", "energy_above_hull_meV_per_atom": 0, "magnetic_order_without_4f_moments": "none"}, "notes_on_the_results": {"notes": ["By Löwdin's projections, Sb1's valence shell holds 1.56 s and 4.16 p electrons, of which the p orbital along the axis of Vzz holds 1.36 electrons, and the two across it 1.40 each on average; Sb2's valence shell holds 1.55 s and 4.15 p electrons, of which the p orbital along the axis of Vzz holds 1.38 electrons, and the two across it 1.39 each on average; Sb3's valence shell holds 1.56 s and 4.18 p electrons, of which the p orbital along the axis of Vzz holds 1.35 electrons, and the two across it 1.41 each on average. These counts move charge from anions to cations, so they compare only between sites with like neighbours, and to about 0.03 electron. In our tests an imbalance of under 0.2 electron followed the gradient poorly. In a few test crystals an s electron was worth about −19 mm/s of shift, and a p electron +1.", "The remaining notes are on the crystal's structure and ground state.", "The ground state's band edges weren't searched for again with spin–orbit coupling, so its gap with that may be too wide."]}, "run_times": {"this_property": ["Our DFT code, r²SCAN+rVV10 single point with electric field gradients (14 atoms, 96 k-points): 25 s on 16 vCPUs (Intel Xeon).", "Our DFT code, r²SCAN+rVV10 single point (14 atoms, 96 k-points): 30 s on 16 vCPUs (Intel Xeon).", "Together these used 15 vCPU-minutes."]}}